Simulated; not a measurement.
{"formula": "HfNiPt", "space_group": "P4/nmm", "property": "electric field gradients and quadrupole couplings", "method": {"name": "r²SCAN", "program": "our DFT code", "known_error": "These runs use's own PAW data, which differ from the ground state's."}, "notes": ["The gradients are for atoms at rest. Vzz is the tensor's principal value of largest size. A coupling is the size of eQVzz/h, for the isotope's tabulated quadrupole moment Q (Stone, IAEA, INDC(NDS)-0833, 2021).", "Spin–orbit coupling is left out, which can move the gradients at and beside Hf and Pt. In our tests it moved some heavy elements' by next to nothing, and Bi's in Bi₂Se₃ by over half.", "We haven't compared a gradient at Pt with measurement, so the known error doesn't cover it."], "caution": "Some of these results are doubtful; see the notes after them.", "values": {"sites": {"Hf": {"Vzz_1e21_V_per_m2": -1.84, "asymmetry": 0.0, "isotope": "177Hf", "quadrupole_coupling_size_MHz": 150, "highest_NQR_line_MHz": 32.2}, "Ni": {"Vzz_1e21_V_per_m2": -1.08, "asymmetry": 0.0, "isotope": "61Ni", "quadrupole_coupling_size_MHz": 4.24, "highest_NQR_line_MHz": 2.12}, "Pt": {"Vzz_1e21_V_per_m2": -7.81, "asymmetry": 0.0, "Vzz_axis": "along c (towards a neighbouring Hf)"}}}, "structure": {"origin_choice": 2, "cell": {"a": 3.834, "c": 6.551}, "sites": [["Hf", "2c", 0.25, 0.25, 0.3314], ["Ni", "2a", 0.75, 0.25, 0], ["Pt", "2c", 0.25, 0.25, 0.7413]], "relaxed_in": "r²SCAN", "starting_structure": "a calculated one from the Alexandria database"}, "ground_state": {"method": "r²SCAN", "program": "our DFT code", "energy_above_hull_meV_per_atom": 83, "magnetic_order": "none"}, "notes_on_the_results": {"notes": ["By Löwdin's projections in our DFT code, Pt's d orbitals hold 8.90 electrons, and dxy + dx²−y² − (dxz + dyz)/2 − dz² is +0.01, with z along the axis of Vzz. These counts move charge from anions to cations, so they compare only between sites with like neighbours, and to about 0.03 electron. A positive imbalance makes Vzz more positive, but uneven p orbitals, which aren't counted, often outweigh it.", "The gradient at Pt is what is left of large parts that cancel.", "The gradient at Ni is less sure than the known error says. In our repeats of gradients over 0.3 × 10²¹ V/m² that passed our other checks, our DFT code's and VASP's sizes differed by over a quarter at 17 of 48 sites of Ni, against 4% of the sites of most other elements.", "At Hf and Ni, a coarser mesh of k-points may change the gradient by up to a quarter, or by 0.04 × 10²¹ V/m² where it is small."]}, "run_times": {"this_property": ["Our DFT code, r²SCAN single point with electric field gradients (6 atoms, 4,050 k-points): 91 s on 4 vCPUs (Intel Xeon).", "Our DFT code, r²SCAN single point with electric field gradients on a coarser k-mesh as a check (6 atoms, 1,960 k-points): 41 s on 4 vCPUs (Intel Xeon).", "Our DFT code, r²SCAN single point (6 atoms, 968 k-points): 32 s on 4 vCPUs (Intel Xeon).", "Together these used 11 vCPU-minutes."]}}